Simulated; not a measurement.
{"formula": "MoRu3", "space_group": "P-6m2", "property": "pair of antisites", "of": {"defect": "Mo and Ru on each other's sites", "charge": 0}, "method": {"name": "r²SCAN supercell, relaxed in a fixed cell", "program": "dft", "known_error": "It wasn't checked against measurement; in seven tests a larger cell changed it by up to 0.34 eV, and may change it by more where the two atoms aren't neighbours or leave their sites."}, "notes": ["Two nearby atoms of unlike elements, from among Mo and Ru, were exchanged in a supercell of 48 atoms that repeats every 9.5 Å, and all atoms were relaxed in the fixed cell.", "An element's sites are numbered in the order in which the structure lists them."], "caution": "The crystal's structure or ground state is in some doubt; see the notes after the results.", "values": {"energy_to_exchange_two_nearby_atoms_eV": -0.9}, "structure": {"cell": {"a": 2.729, "c": 8.698}, "sites": [["Mo", "1a", 0, 0, 0], ["Ru", "1b", 0, 0, 0.5], ["Ru", "2h", "1/3", "2/3", 0.2559]], "relaxed_in": "r²SCAN", "starting_structure": "an ordered model of a disordered alloy, made by putting other elements into a structure from the Materials Project or the Crystallography Open Database and relaxing it with the learned potential PET-OMat"}, "ground_state": {"method": "r²SCAN", "program": "dft", "energy_above_hull_meV_per_atom": 108, "magnetic_order": "none"}, "notes_on_the_results": {"notes": ["The cheapest pair is Mo–Ru1 (4.35 Å), whose exchange takes −0.90 eV. Since that is below zero, the crystal is lower with some atoms exchanged than in this order.", "The mean distance to the atoms that were nearest to each site goes from 2.73 to 2.70 Å with Ru on Mo's site (6 Mo and 6 Ru) and from 2.69 to 2.70 Å with Mo on Ru1's site (12 Ru).", "A learned potential (PET-OMat) gave DFT its first guesses, and found no other low minimum by pushing the atoms around this pair, leaving aside any in which it goes back. Also relaxed: Mo–Ru2 (2.73 Å), 0.35 eV higher. That comparison is only on the relaxation's coarser k-points.", "The remaining notes are on the crystal's structure and ground state.", "The crystal lies 108 meV per atom above another structure of this formula, one from the Materials Project in space group P6_3/mmc."]}, "run_times": {"this_property": ["The learned potential PET-OMat, relaxations of a supercell with an antisite pair (48 atoms, 2 defect positions): 25 s on 16 vCPUs (AMD EPYC).", "r²SCAN relaxation in a fixed cell, 3 runs (48 atoms, 25 k-points): from 36 s to 69 s (both of those: 4 steps) on 16 vCPUs (AMD EPYC), summing to 2.4 min.", "r²SCAN single point, 5 runs (48 atoms): from 34 s (25 k-points, spin-polarised) to 2.4 min (6×6×6 k-mesh) on 16 vCPUs (AMD EPYC), summing to 7.0 min.", "r²SCAN single point, 2 runs (4 atoms): 5 s (300 k-points) and 12 s (2,592 k-points) on 4 vCPUs (AMD EPYC).", "Together these used 2.6 vCPU-hours.", "Its runs, timed or not, include those on the perfect crystal."]}}